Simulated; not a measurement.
{"film": "amorphous In–Zn oxide (In:Zn = 1:1)", "defect": "one H in an oxygen vacancy", "method": "Plane-wave PAW DFT in VASP 6.6.1, with the potentials In_d, Ga_d_GW, Zn, O and H, at 450 eV, in a periodic amorphous cell of about 72 metal atoms, made self-consistent at the one k-point (¼, ¼, ¼). Each run begins with a rough one in PBEsol, which in a charged cell gives a BRMIX warning, as it starts from neutral atoms. Every run is a single point at a structure that r²SCAN relaxed in our DFT code, in a cell that a learned potential had quenched. A defect's structure is a minimum from a search about one site. It needn't be the lowest there, nor its charge the stable one. The cell has one defect for about 100 O, and a uniform background cancels any charge. Its O are matched to the perfect film's by the least movement, which also names any vacant site, and a distance from the defect is from the nearest of that site and its H. r²SCAN and LAK are meta-GGAs, and HSE06 is a screened hybrid. A quadrupole coupling, as NMR sees it, is C_Q = eQV_zz/h, where V_zz is the largest principal value in size of the electric field gradient at the nucleus, with the atoms at rest and no spin. η is that tensor's asymmetry, from 0 to 1, and near 1 the sign of C_Q means little. Q is 2.85783 for ²H, −25.58 for ¹⁷O, 772 for ¹¹⁵In, 107 for ⁷¹Ga and 122 for ⁶⁷Zn, in mb (Pyykkö, Mol. Phys. 116, 1328, 2018), the last good to 8%. The cores are frozen, so their polarisation is left out. The atoms described are any H, any hydroxyl's O, the nearest metal to any H on metal and, where electrons are trapped, the nearby metal or pair of metals whose spheres gain most s electrons in r²SCAN. Beside an H, those must also match the metals that hold the electrons in our DFT code. If that leaves no O or no metal, the most changed one is added, which is that within 4 Å whose 1s level the defect moves most, up or down. In, Ga and Zn count as bonded to O within 2.65, 2.35 and 2.5 Å, and to H within 2.45, 2.2 and 2.25, and H to O within 1.3.", "film's_making": "The film is modelled by 7 cubic, periodic and stoichiometric cells of 162 atoms, with no surface and no hydrogen of their own. A learned potential cooled each from a melt, at 10 K/ps from 1,900 to 700 K, at no pressure. 5 more of this film's cells were dropped for beginning to crystallise. r²SCAN relaxed the cells to zero pressure, though a cube keeps a shear stress of about 1 GPa, and aged them: it put a vacancy (neutral, and +2) or a proton at each O, or a hydride beside each metal atom, relaxed, undid that and relaxed again, and kept any form that was over 0.04 eV lower with no O–O or metal–metal bond. A wider search can still find lower ones. A sputtered or ALD film isn't made so, and its structure may differ.", "known_errors": "Against PySCF's r²SCAN with all electrons in 11 small molecules, the gradients at In, Ga and Zn were on average 10 to 12% too small with the usual potentials, and 2 to 4% with semicore ones, which free the next s and p shells. With either they were about 4% too small at O, and 3% too large at H. In four cells of amorphous InGaZnO₄, semicore potentials raised In's by 10%, Ga's by 9% and Zn's by 4%. No value here is corrected for that. In five defects' cells with the usual potentials, a cutoff of 600 eV or four k-points moved an element's in r²SCAN by under 1% on average. No larger cell was tried, and no second code has repeated a film.", "lab_check": "Against seven measured couplings of Zn, Ga and O in crystalline oxides and hydroxides, r²SCAN's median miss was 20%, which misses our bar of 15%, LAK's 20% and HSE06's 18%. r²SCAN's were 20 to 26% too small at three Ga, 43% at the one Zn, and up to 17% too large at three O. With semicore potentials, which we tried afterwards, its median miss was 18%. We found none at In or H, or in a film.", "series": "Quadrupole couplings: single H atoms in oxygen vacancies in amorphous In–Zn oxide (In:Zn = 1:1)", "cell": {"name": "cell 7, site 151", "atoms_with_no_defect": "In36 Zn36 O90", "side_Å": 12.81, "film's_density_g/cm³": 6.32}, "charge": "−1", "hydrogen_is": "H on metal", "metals_about_the_vacant_site_in_the_perfect_film": "InZn3", "atoms_within_4_Å_of_the_defect_or_described_below,_by_their_numbers_in_this_cell,_xyz_in_Å": "the vacant site: -0.91 -2.44 2.49; H 161: 0.00 0.00 0.00; Zn 59: 0.06 1.46 0.48; O 105: -0.77 -2.06 0.63; In 23: 0.99 -1.10 1.22; In 15: -2.12 -1.13 3.28; Zn 51: -0.76 -3.40 4.30; In 31: -1.67 -4.12 1.03; O 84: -2.23 0.31 -1.20; O 74: -1.23 -4.98 2.92; O 76: 2.63 -0.23 0.14; O 104: 0.28 2.23 -1.52; Zn 46: -2.44 -1.20 0.07; O 122: -0.68 -1.59 5.11; Zn 47: -0.13 -2.70 -1.19; O 142: -1.58 2.41 0.83; O 92: 1.07 -3.97 4.19; O 148: 1.45 2.60 1.00; O 143: 1.19 0.03 2.91; Zn 41: 2.50 -0.84 -1.73; O 158: 0.05 -4.35 -0.10; O 137: -3.24 -3.07 0.14; In 26: -1.90 2.46 -1.35; O 155: -3.47 -0.41 1.58; Zn 62: 2.17 -3.86 2.58; Zn 68: 0.66 -0.28 4.63; O 101: 2.33 -2.71 1.13; Zn 61: 3.12 1.71 0.36; In 13: 0.25 1.34 -3.40; O 136: -3.87 -1.42 4.44; O 83: -4.07 -4.36 2.72; O 150: 1.74 -2.63 -1.98; Zn 67: -3.03 1.54 1.79; O 107: -0.87 -2.38 -2.89; O 138: -1.54 -4.81 5.51; O 90: 2.11 0.21 -3.31; O 159: -2.40 1.04 3.68", "about_this_form": ["A wider search in r²SCAN has since found a lower form at this site and charge.", "In r²SCAN this form's highest filled level lies over the conduction edge or within 0.3 eV of it, so in a larger cell the band may take its electrons.", "Its H is bonded as at charge +1, and metals nearby trap the two further electrons. Except in Ga-rich films with no In, such forms nearly always lie over their site's form at +1 in HSE06, even with the Fermi level at the conduction edge."], "nuclei": [{"nucleus": "²H of atom 161", "is": "an H on metal", "neighbours_(and_how_many_O_each_metal_has)": "Zn at 1.54 Å (3 O), In at 1.92 Å (4 O); nearest O at 2.29 and 2.55 Å", "C_Q_MHz": {"r²SCAN": 0.071, "LAK": 0.074, "HSE06": 0.072}, "η": {"r²SCAN": 0.47, "LAK": 0.47, "HSE06": 0.48}}, {"nucleus": "¹⁷O of atom 74", "is": "the most changed O within 4 Å", "neighbours_(and_how_many_O_each_metal_has)": "In at 2.12 Å (5 O), In at 2.14 Å (5 O), Zn at 2.15 Å (4 O), In at 2.19 Å (5 O)", "from_the_defect_Å": 2.6, "in_the_perfect_film": "In at 2.05 Å (5 O), In at 2.09 Å (5 O), In at 2.21 Å (6 O)", "moved_from_there_Å": 0.53, "in_the_perfect_film_in_r²SCAN": {"C_Q_MHz": 5.17, "η": 0.25}, "C_Q_MHz": {"r²SCAN": 2.87, "LAK": 2.8, "HSE06": 3.09}, "η": {"r²SCAN": 0.89, "LAK": 0.86, "HSE06": 0.85}}, {"nucleus": "⁶⁷Zn of atom 59", "is": "the nearest metal to an H on metal", "neighbours": "O at 1.87, 1.93 and 2.15 Å; H at 1.54 Å; nearest metal Zn at 2.83 Å", "from_the_defect_Å": 1.54, "in_the_perfect_film": "O at 1.95, 1.99, 2.01 and 2.10 Å; nearest metal In at 2.92 Å", "moved_from_there_Å": 0.32, "in_the_perfect_film_in_r²SCAN": {"C_Q_MHz": -18.1, "η": 0.85}, "C_Q_MHz": {"r²SCAN": 36.6, "LAK": 37.2, "HSE06": 37.3}, "η": {"r²SCAN": 0.6, "LAK": 0.59, "HSE06": 0.62}}, {"nucleus": "¹¹⁵In of atom 15", "is": "a metal with a share of the trapped electrons", "neighbours": "O at 2.12, 2.22, 2.29 and 2.38 Å; nearest metal Zn at 2.84 Å", "from_the_defect_Å": 1.95, "in_the_perfect_film": "O at 2.09, 2.10, 2.13, 2.21 and 2.21 Å; nearest metal Zn at 2.99 Å", "moved_from_there_Å": 0.27, "s_electrons_gained_in_r²SCAN": 0.19, "in_the_perfect_film_in_r²SCAN": {"C_Q_MHz": -194, "η": 0.43}, "C_Q_MHz": {"r²SCAN": -228, "LAK": -242, "HSE06": -252}, "η": {"r²SCAN": 0.47, "LAK": 0.43, "HSE06": 0.43}}], "other_atoms_within_4_Å": {"columns": "the atom (and its neighbours), its distance from the defect in Å, C_Q in MHz in the perfect film in r²SCAN, the same here in r²SCAN, LAK and HSE06, and η here in r²SCAN", "rows": ["O 105 (In2Zn2, was InZn3) 1.90 2.79 2.61 2.51 2.61 0.80", "In 23 (4 O and 1 H, was 5 O) 1.92 237 145 144 153 0.30", "Zn 51 (4 O) 2.05 19.2 18.6 18.5 18.5 0.43", "In 31 (5 O, was 6 O) 2.35 134 220 217 231 0.46", "O 84 (InZn2) 2.55 -4.43 -4.69 -4.49 -4.88 0.63", "O 76 (In2Zn2) 2.64 1.12 -1.26 -1.26 -1.18 0.67", "O 104 (In2Zn2) 2.71 -2.71 3.76 3.57 3.95 0.60", "Zn 46 (4 O) 2.72 -21.0 18.6 19.0 18.8 0.55", "O 122 (In2Zn2) 2.76 3.75 3.21 2.91 3.27 0.39", "Zn 47 (4 O) 2.95 -21.9 -25.8 -26.1 -26.8 0.85", "O 142 (In2Zn2) 3.00 2.05 1.47 1.37 1.58 0.67", "O 92 (In2Zn2) 3.03 -2.17 -2.43 -2.30 -2.67 0.61", "O 148 (InZn3) 3.14 -2.99 -2.96 -2.79 -3.17 0.50", "O 143 (InZn2) 3.14 3.49 4.04 3.68 4.24 0.70", "Zn 41 (4 O) 3.16 16.7 17.3 17.7 17.6 0.57", "O 158 (InZn3, was InZn2) 3.36 -3.54 2.85 2.62 3.00 0.90", "O 137 (In2Zn) 3.37 5.26 4.98 4.57 5.27 0.61", "In 26 (5 O) 3.39 228 245 242 255 0.45", "O 155 (In2Zn2) 3.39 -3.66 -3.59 -3.43 -3.85 0.31", "Zn 62 (4 O) 3.39 -25.0 -25.3 -25.6 -26.7 0.31", "Zn 68 (3 O, was 4 O) 3.42 36.0 50.7 51.7 51.6 0.52", "O 101 (In2Zn2) 3.53 2.65 2.14 2.05 2.18 0.09", "Zn 61 (4 O) 3.57 -15.5 -18.2 -18.6 -18.8 0.59", "In 13 (5 O) 3.67 -176 -172 -171 -182 0.34", "O 136 (In2Zn2) 3.69 1.62 1.55 1.46 1.66 0.16", "O 83 (In2Zn, was In3Zn) 3.70 2.84 4.40 4.09 4.66 0.92", "O 150 (Zn4) 3.73 -2.06 2.59 2.51 2.63 0.48", "Zn 67 (4 O) 3.84 21.2 19.1 19.5 19.3 0.20", "O 107 (InZn2) 3.85 1.99 2.18 2.05 2.29 0.62", "O 138 (InZn3) 3.88 2.28 1.68 1.67 1.67 0.33", "O 90 (In3Zn) 3.93 -2.19 -1.82 -1.68 -1.95 0.23", "O 159 (In3Zn) 3.97 2.55 -2.22 -2.08 -2.48 0.75"]}, "run_times": ["r²SCAN ground state, with core levels and field gradients, in VASP, 2 runs (162 atoms): 620 to 746 s each on 16 vCPUs (AMD EPYC, Intel Xeon).", "LAK ground state, with core levels and field gradients, in VASP (162 atoms): 687 s on 16 vCPUs (Intel Xeon).", "HSE06 ground state, with core levels and field gradients, in VASP (162 atoms): 2,276 s on 16 vCPUs (Intel Xeon)."]}